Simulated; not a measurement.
{"formula": "Fe12P5", "space_group": "R32", "property": "magnetocrystalline anisotropy and orbital moments", "method": {"name": "r²SCAN with spin–orbit coupling, in the projected form, by second variation, summed by tetrahedra, without the spins' canting", "program": "dft", "known_error": "On 20 ferromagnetic metals in our tests, given their measured structures and orders, it had the measured easy direction for 16 and the anisotropy constant within a factor of two for 10, but another order can reverse its sign. r²SCAN has no unique form for spins that can tilt. On 60 random magnets with small cells, in the DFT code but with smearing, older PAW data and coarser k-meshes, the spin–orbit part in its multicollinear form, which we trust less, differed from the projected form's by a median of 21%, and had the other sign for 6."}, "notes": ["The anisotropy is for 0 K, and includes the dipolar energy. We haven't tested the orbital moments against measurements.", "An element's sites are numbered as they come in the structure.", "The remaining notes are on the crystal's structure and ground state.", "r²SCAN puts the magnetic metals Cr, Fe and Co too low in energy beside many of their compounds, so one that has been made can seem unstable, most of all where that element is among its competing phases.", "r²SCAN can give a metal moments that are too large, or that the real one lacks, and can choose the wrong order."], "caution": "The crystal's structure or ground state is in some doubt; see the notes after the results.", "structure": {"cell": {"a": 6.513, "c": 15.558}, "sites": [["Fe", "3a", 0, 0, 0], ["Fe", "6c", 0, 0, 0.3784], ["Fe", "9e", 0.2435, 0, 0.5], ["Fe", "18f", 0.033, 0.7691, 0.753], ["P", "6c", 0, 0, 0.1429], ["P", "9d", 0.3477, 0, 0]], "relaxed_in": "r²SCAN", "starting_structure": "a guess, made by putting other elements into another crystal's structure, and relaxing or resizing it with learned potentials"}, "values": {"anisotropy_constant_MJ_per_m3": -0.77, "anisotropy_energy_meV_per_magnetic_atom": -0.083, "easy_plane_at_right_angles_to": "c", "direction_is_clear_of_the_k_point_error": true, "field_that_turns_it_out_of_the_plane_T": 1.3, "spin_magnetisation_T": 1.49, "orbital_moments_μB": {"spins along c": {"Fe1": 0.01, "Fe2": 0.037, "Fe3": 0.05, "Fe4": 0.044}, "spins along a": {"Fe1": 0.014, "Fe2": 0.052, "Fe3": 0.053, "Fe4": 0.047}}}, "ground_state": {"method": "r²SCAN", "program": "dft", "energy_above_hull_meV_per_atom": 41, "magnetic_order": "ferrimagnetic"}, "notes_on_the_results": {"notes": ["Spin–orbit coupling is added to the collinear state by second variation. In r²SCAN the spin moments within atomic spheres are Fe1 −0.26, Fe2 2.05, Fe3 2.86, Fe4 2.18, P1 −0.05, P2 −0.07 μB.", "The spins lie in the plane at right angles to c. Along c they cost 0.083 meV per magnetic atom more, so K = −0.77 MJ/m³, to within about 0.04 from the k-points and how they are summed.", "In meV per magnetic atom, the energy along a less that along c is made of −0.077 from spin–orbit coupling in second variation with smearing, −0.006 from removing the smearing and +0.000 from the dipolar fields between the atoms (without a sample's shape). Half the change in each element's spin–orbit energy is Fe −0.077, P +0.001. That splits what two elements cause together equally between them, and would add up to the first part if second order were exact.", "Orbital moments are means over a site's atoms, projected on orthogonalised (Löwdin) atomic orbitals, in second variation, and positive where parallel to the atom's spin.", "As a magnet it has no easy axis, and so no magnetic hardness.", "The dipolar part is summed over the spin density of the run without spin–orbit coupling. It leaves out each atom's field on itself, taking an atom to be all the points that lie nearest to it.", "In its projected form, r²SCAN sees the spin density only along the direction that is being tested, so a tilt of the spins away from that direction has no exchange field. Symmetry lets the spins cant when they lie along some of these directions. The projected form leaves out the energy of that canting, which can exceed the whole anisotropy, and reverse its sign.", "The finest k-mesh has 1,728 points. The directions' energies are summed on it by tetrahedra, which have no smearing but converge more slowly with the k-mesh. The density, the spin and orbital moments and the elements' shares have a Gaussian smearing of 0.1 eV. The PAW data and the cutoff, of 561 eV, are the defaults of the DFT code.", "The remaining notes are on the crystal's structure and ground state.", "Learned potentials relaxed some other structures of this formula and put them higher, and DFT didn't calculate them, so one may still be lower."]}, "run_times": {"this_property": ["r²SCAN single point (17 atoms, 6×6×6 k-mesh, spin-polarised): 2.8 min on 4 vCPUs (Intel Xeon).", "NumPy and SciPy, dipolar sum over the spin density: 25 s on 4 vCPUs (Intel Xeon).", "r²SCAN single point with force-theorem magnetic anisotropy, continued from the converged state (17 atoms, 6×6×6 k-mesh, 12×12×12 k-mesh for the non-self-consistent bands, spin-polarised): 27 min on 4 vCPUs (Intel Xeon).", "Together these used 2.0 vCPU-hours."]}}